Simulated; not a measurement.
{"formula": "La3Sc2Ge3", "space_group": "P6_3/mcm", "property": "plasma frequency and Fermi velocity", "method": {"name": "r²SCAN", "program": "The DFT code and BoltzTraP2 26.3.1", "known_error": "In our tests on 28 metals, its plasma frequencies missed the measured ones by 13% in the median and were mostly too high, most of all in the magnets Fe and FeSn, at 1.7 and 2.6 times the measured."}, "notes": ["BoltzTraP2 interpolated the bands from 297 irreducible k-points. The sums over the Fermi surface are at 300 K, without spin–orbit coupling. The plasma frequency is Drude's, unscreened. All electrons are taken to have one mean free path λ, which isn't calculated. Correlations that make electrons heavier are left out.", "These are the figures of the magnetic order that is given, and can change much with that order.", "The remaining notes are on the crystal's structure and ground state.", "r²SCAN can give a metal moments that are too large, or that the real one lacks, and can choose the wrong order."], "caution": "The crystal's structure or ground state is in some doubt; see the notes after the results.", "structure": {"cell": {"a": 8.766, "c": 6.329}, "sites": [["La", "6g", 0.2628, 0, 0.25], ["Sc", "4d", "1/3", "2/3", 0], ["Ge", "6g", 0.6081, 0, 0.25]], "relaxed_in": "r²SCAN", "starting_structure": "a calculated one from the Alexandria database"}, "values": {"plasma_frequency_eV": 1.76, "rms_fermi_velocity_1e5_m_per_s": 2.28, "resistivity_times_mean_free_path_1e-16_ohm_m2": 40.8, "lowest_plasma_frequency_eV": 1.61, "highest_plasma_frequency_eV": 2.03, "resistivity_times_mean_free_path_along_best_axis_1e-16_ohm_m2": 33.1, "resistivity_times_mean_free_path_along_worst_axis_1e-16_ohm_m2": 46.1, "spin_polarisation_of_current_percent": 18}, "ground_state": {"method": "r²SCAN", "program": "dft", "energy_above_hull_meV_per_atom": 114, "magnetic_order": "ferromagnetic", "kind_of_order_is_decided_in_this_method": false}, "notes_on_the_results": {"notes": ["The plasma frequency is 1.61 eV in the ab plane and 2.03 along c, with a root mean square of 1.76.", "The resistivity times λ is 46.1 × 10⁻¹⁶ Ω m² in the ab plane and 33.1 along c, with a harmonic mean of 40.8.", "The mean plasma frequency is 1.35 eV for the majority spin and 1.13 eV for the minority spin, which add in squares. In these sums the two spins have 0.46 and 0.14 states per eV and atom, with root-mean-square velocities of 2.00 and 3.05 × 10⁵ m/s. With one relaxation time, the current's spin polarisation is 18%, in favour of the majority spin.", "The remaining notes are on the crystal's structure and ground state.", "The magnetic order is undecided, since the lowest states are too close to rank with confidence."]}, "run_times": {"this_property": ["r²SCAN single point with band energies, 7 runs (16 atoms, 288 k-points, spin-polarised): from 44 s (bands at 30 k-points) to 3.0 min (bands at 320 k-points) on 16 vCPUs (Intel Xeon), summing to 13 min.", "BoltzTraP2, band interpolation and Boltzmann transport, 4 runs (16 atoms): from 3 s (20 bands, 30 irreducible k-points) to 5 s (20 bands, 297 irreducible k-points) on 4 vCPUs (AMD EPYC), summing to 16 s.", "Together these used 3.4 vCPU-hours."]}}